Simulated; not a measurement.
{"formula": "Ta2Ni2Rh", "space_group": "P4/mbm", "property": "electric field gradients and quadrupole couplings", "method": {"name": "r²SCAN", "program": "our DFT code", "known_error": "In our tests on 74 crystals, 83 quadrupole couplings of various elements lay typically 10% from the measured ones, and within 25% four times in five, though small ones can be far off."}, "notes": ["The gradients are for atoms at rest. Vzz is the tensor's principal value of largest size. A coupling is the size of eQVzz/h, for the isotope's tabulated quadrupole moment Q (Stone, IAEA, INDC(NDS)-0833, 2021).", "Spin–orbit coupling is left out, which can move the gradients at and beside Ta. In our tests it moved some heavy elements' by next to nothing, and Bi's in Bi₂Se₃ by over half.", "The gradient at Ni is less sure than the known error says. In our repeats of gradients over 0.3 × 10²¹ V/m² that passed our other checks, our DFT code's and VASP's sizes differed by over a quarter at 17 of 48 sites of Ni and 12 of 44 of Ir, against 4% of all others."], "caution": "Some of these results are doubtful; see the notes after them.", "values": {"sites": {"Ta": {"Vzz_1e21_V_per_m2": -7.88, "asymmetry": 0.5, "isotope": "181Ta", "quadrupole_coupling_size_MHz": 604, "highest_NQR_line_MHz": 126}, "Ni": {"Vzz_1e21_V_per_m2": 7.12, "asymmetry": 0.24, "Vzz_axis": "along c", "isotope": "61Ni", "quadrupole_coupling_size_MHz": 27.9, "highest_NQR_line_MHz": 14.1}, "Rh": {"Vzz_1e21_V_per_m2": 7.76, "asymmetry": 0.0}}}, "structure": {"cell": {"a": 6.714, "c": 3.109}, "sites": [["Ta", "4g", 0.1762, 0.6762, 0], ["Ni", "4h", 0.3753, 0.8753, 0.5], ["Rh", "2b", 0, 0, 0.5]], "relaxed_in": "r²SCAN", "starting_structure": "a calculated one from the Alexandria database"}, "ground_state": {"method": "r²SCAN", "program": "our DFT code", "energy_above_hull_meV_per_atom": 21, "magnetic_order": "none"}, "notes_on_the_results": {"notes": ["By Löwdin's projections, Ni's d orbitals hold 8.74 electrons, and dxy + dx²−y² − (dxz + dyz)/2 − dz² is +0.04, with z along the axis of Vzz. These counts move charge from anions to cations, so they compare only between sites with like neighbours, and to about 0.03 electron. A positive imbalance makes Vzz more positive, but uneven p orbitals, which aren't counted, often outweigh it.", "At Ta and Rh, a coarser mesh of k-points may change the gradient by up to a quarter, or by 0.04 × 10²¹ V/m² where it is small."]}, "run_times": {"this_property": ["Our DFT code, r²SCAN single point with electric field gradients (10 atoms, 2,754 k-points): 14 s on 16 vCPUs (AMD EPYC).", "Our DFT code, r²SCAN single point with electric field gradients (10 atoms, 1,280 k-points): 42 s on 4 vCPUs (AMD EPYC).", "Our DFT code, r²SCAN single point (10 atoms, 648 k-points): 30 s on 4 vCPUs (AMD EPYC).", "Together these used 8.5 vCPU-minutes."]}}